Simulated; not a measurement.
{"formula": "MgCdTe2", "space_group": "Cm", "property": "point defect", "of": {"defect": "interstitial H"}, "method": {"name": "r²SCAN+rVV10 supercell at one k-point, searched from several starting structures in PBEsol, corrected for its size, and set against HSE06's band edges", "program": "VASP 6.6.1, with our DFT code for the band edges and the permittivity, and pydefect 0.10.1 for the correction", "known_error": "Hydrogen's levels were 0.07 eV from measured ones on average in eight semiconductors; formation energies were 0.5 eV off for Schottky and Frenkel pairs, nearly all in halides, and a like calculation of neutral oxygen vacancies was 0.8 eV off."}, "notes": ["Charges from +1 to −1 were calculated, in a supercell of 48 atoms whose images lie 12.1 Å apart. There, at one mean-value k-point, away from Γ, VASP relaxed eleven defect structures with PBEsol, and then, with r²SCAN+rVV10, the best at each charge that the defect held. A relaxation stops, often at its first step in the second functional, once it is predicted to gain under 4 meV more in the first or 8 meV in the second, and that gain is counted. One that runs out of steps may have up to 50 meV left. The size correction (after Kumagai and Oba) uses a static permittivity of 8.6 to 8.7 by axis.", "H₂ is taken as no richer than at 1000 K and 1 bar, and all else is at 0 K.", "Only its likeliest places were calculated, so a lower one may have been missed. Only the nearest neighbours are listed, so longer bonds may be left out.", "The remaining notes are on the crystal's structure and ground state.", "The gap in r²SCAN+rVV10 is typically 20 to 30% too narrow, by our tests.", "With spin–orbit coupling a gap in r²SCAN+rVV10 is usually too narrow, so it needn't be nearer the real one than the gap without."], "values": {"host_band_gap_eV": 2.39, "stable_charges": [1, -1], "transition_levels": [{"charges": "+1/-1", "above_valence_band_eV": 1.18, "below_conduction_band_eV": 1.21}], "formation_energy_with_fermi_level_at_valence_band_top_eV": {"+1": 0.95, "-1": 3.3}, "formation_energy_with_fermi_level_in_mid_gap_eV": 2.1, "growth_for_these_energies": {"favours_the_defect": "most", "chemical_potentials_from_elements_at_0_K_eV": {"H": -0.71}, "in_equilibrium_with": ["H₂ gas at 1000 K and 1 bar"]}}, "structure": {"cell": {"a": 15.197, "b": 4.586, "c": 7.92, "beta": 100.07}, "sites": [["Mg", "2a", 0, 0, 0], ["Mg", "2a", 0.2507, 0, 0.7508], ["Cd", "2a", 0.5011, 0, 0.5003], ["Cd", "2a", 0.7504, 0, 0.2471], ["Te", "2a", 0.065, 0, 0.6922], ["Te", "2a", 0.3123, 0, 0.4398], ["Te", "2a", 0.5613, 0, 0.1826], ["Te", "2a", 0.814, 0, 0.9322]], "relaxed_in": "r²SCAN+rVV10", "starting_structure": "a calculated one from the Alexandria database"}, "ground_state": {"method": "r²SCAN+rVV10", "program": "our DFT code", "energy_above_hull_meV_per_atom": 2, "magnetic_order": "none"}, "notes_on_the_results": {"notes": ["Aligned by the mean electrostatic potential, HSE06's valence-band top lies 0.25 eV below r²SCAN+rVV10's, and its conduction-band bottom 0.10 eV above r²SCAN+rVV10's, whose gap is 2.04 eV with the supercell's settings. These values leave out spin–orbit coupling, which narrows the ground state's gap by 0.25 eV. Unless it is said below, a deep level stays put while those edges move, so its depth changes by that edge's shift.", "The level (+1/−1) takes more than one electron at once (negative U), and there the charge 0 lies 0.25 eV higher with its hole self-trapped (and its self-interaction taken out).", "At a charge of +1, it has 1 Te at 1.68 Å. At a charge of −1, it has 2 Mg at 1.90 to 1.93 Å, and 2 Mg atoms have moved 0.7 Å towards it.", "The following capture's numbers are only for information, and aren't settled, since one of its two states is never stable. At a charge of 0 the defect can capture an electron from the conduction-band bottom, which frees 1.47 eV. The atoms then move, by 5.5 amu^½ Å in mass-weighted distance, and give 1.02 eV to phonons, so the emission peaks at 0.45 eV. Of that relaxation, 0.11 eV is the correction for the cell's size, mostly for the ions' polarisation beyond it. The motion and its forces are only those within the cell. By the forces that set off that motion, the phonons' mean energy is 57 meV, and so the Huang–Rhys factor is 18. That makes the band 0.57 eV wide at half its height in the cold, and 0.63 eV at 300 K. The two states' parabolas cross 0.05 eV up, which is the classical barrier to capture without light. Any error in HSE06's gap passes into these energies. This capture is at the level (0/−1), 0.92 eV above the valence-band top and 1.47 eV below the conduction-band bottom. That isn't among the levels above, since the state at a charge of 0 misses being stable by 0.25 eV where it comes nearest. In that state the hole traps itself. 34% of its orbital is on one Te, with 31% on one H nearby. The Te's 2 bonds to Mg, of 2.77 Å, lengthen by 0.04 Å, and its 2 bonds to Cd, of 2.79 Å, lengthen by 0.04 Å. At one H, the angle between its two bonds opens from 119° to 150°. Of the atoms that hold it, one H and one Te close from 3.20 to 2.49 Å.", "With the Fermi level at the valence-band top, the formation energy is 2.38 eV at a charge of 0. By these runs that charge is never stable."]}, "run_times": {"this_property": ["Our DFT code, r²SCAN single point, 2 runs (8 atoms): 9 s (36 k-points) and 25 s (128 k-points) on 4 vCPUs.", "Our DFT code, r²SCAN single point with band energies (8 atoms, 36 k-points, bands at 100 k-points): 13 s on 16 vCPUs (AMD EPYC).", "Our DFT code, r²SCAN single point with band energies, 4 runs (8 atoms): from 8 s (36 k-points, bands at 10 k-points) to 24 s (80 k-points, bands at 4 k-points) on 4 vCPUs (AMD EPYC), summing to 51 s.", "Our DFT code, HSE06 single point with band energies (8 atoms, 36 k-points, bands at 1 k-point): 64 s on 16 vCPUs (AMD EPYC).", "Our DFT code, r²SCAN DFPT Γ-point phonons, permittivity and Born charges with their ground state (8 atoms, 72 k-points, further k-points of its own for the field's response): 1.8 min on 16 vCPUs (AMD EPYC).", "pydefect, finite-size charge corrections, 18 runs: 2 to 3 s each on 4 vCPUs (AMD EPYC), summing to 39 s.", "Its runs, timed or not, include those on the perfect crystal, and any on an element, but not those behind its hull of competing phases."]}}